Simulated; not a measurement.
{"series": "H on C's site in different crystals, at a charge of −1, as a scatterer of heat", "what_changes": "the host, in order of its own conductivity", "about": "These values are gathered from the members' own records, and the series may have further members that aren't given here. A pair of members is compared in the methods that have both. The methods disagree on it if two put it in opposite orders, each by more than any stated margin, and it's otherwise too close to tell if one is within that margin. Signs are counted likewise. A percentage is null where the mean size is within the margin. Agreement between methods doesn't show that they're right.", "quantities": [{"quantity": "the thermal resistivity that 1e20 defects per cm³ add at 300 K, in m K/kW", "methods_and_checks": ["Each value is from VASP's force constants in that method, our T-matrix for one defect, and phono3py's Boltzmann equation, with our own sum over the three lowest branches. HSE06 and PBEsol take part of their force constants from r²SCAN, so the three aren't independent. Scattering by free carriers is left out, and for dopants that give them the measured added resistivity is typically four times r²SCAN's. For other impurities r²SCAN's is typically off by a factor of 1.6, either way. Both missed our pass mark of 1.5. Defects nearly always lower the conductivity, so the tally of signs says little here."], "members": [{"member": "4H-SiC", "note": "It's rough in every method, for a reason that its own record gives. It's at 2a (0, 0, 0.1874). In r²SCAN the guest has moved 1.0 Å off the site of the C that it replaces, so it isn't a plain substitution.", "r²SCAN": 8.05, "HSE06": 8.91, "PBEsol": 8.13}, {"member": "diamond", "note": "In r²SCAN the guest has moved 0.6 Å off the site of the C that it replaces, so it isn't a plain substitution.", "r²SCAN": 0.959, "HSE06": 0.806, "PBEsol": 0.873}], "agreement": {"all methods": {"on_each_member's_sign": {"agree": 2, "disagree": 0}, "on_each_pair's_order": {"agree": 1, "disagree": 0}}, "HSE06 against r²SCAN": {"on_each_member's_sign": {"agree": 2, "disagree": 0}, "on_each_pair's_order": {"agree": 1, "disagree": 0}, "mean_difference": 0.353, "mean_absolute_difference_as_percent_of_the_mean_size": 11.2, "mean_absolute_difference_in_changes_between_members_as_percent_of_their_mean_size": 14.3}, "PBEsol against r²SCAN": {"on_each_member's_sign": {"agree": 2, "disagree": 0}, "on_each_pair's_order": {"agree": 1, "disagree": 0}, "mean_difference": -0.003, "mean_absolute_difference_as_percent_of_the_mean_size": 1.8, "mean_absolute_difference_in_changes_between_members_as_percent_of_their_mean_size": 2.3}}}, {"quantity": "the fall in the conductivity, as a mean over directions, at 300 K with 1e20 defects per cm³, in per cent", "methods_and_checks": ["Each value is from VASP's force constants in that method, our T-matrix for one defect, and phono3py's Boltzmann equation, with our own sum over the three lowest branches. HSE06 and PBEsol take part of their force constants from r²SCAN, so the three aren't independent. Scattering by free carriers is left out, and for dopants that give them the measured added resistivity is typically four times r²SCAN's. For other impurities r²SCAN's is typically off by a factor of 1.6, either way. Both missed our pass mark of 1.5. Defects nearly always lower the conductivity, so the tally of signs says little here."], "members": [{"member": "4H-SiC", "note": "It's rough in every method, for a reason that its own record gives. It's at 2a (0, 0, 0.1874). In r²SCAN the guest has moved 1.0 Å off the site of the C that it replaces, so it isn't a plain substitution.", "r²SCAN": 76.8, "HSE06": 80.2, "PBEsol": 77.1}, {"member": "diamond", "note": "In r²SCAN the guest has moved 0.6 Å off the site of the C that it replaces, so it isn't a plain substitution.", "r²SCAN": 68.4, "HSE06": 67.0, "PBEsol": 66.0}], "agreement": {"margin": 1.0, "all methods": {"on_each_member's_sign": {"agree": 2, "disagree": 0}, "on_each_pair's_order": {"agree": 1, "disagree": 0}}, "HSE06 against r²SCAN": {"on_each_member's_sign": {"agree": 2, "disagree": 0}, "on_each_pair's_order": {"agree": 1, "disagree": 0}, "mean_difference": 1.0, "mean_absolute_difference_as_percent_of_the_mean_size": 3.3, "mean_absolute_difference_in_changes_between_members_as_percent_of_their_mean_size": 57.1}, "PBEsol against r²SCAN": {"on_each_member's_sign": {"agree": 2, "disagree": 0}, "on_each_pair's_order": {"agree": 1, "disagree": 0}, "mean_difference": -1.05, "mean_absolute_difference_as_percent_of_the_mean_size": 1.9, "mean_absolute_difference_in_changes_between_members_as_percent_of_their_mean_size": 32.1}}}, {"quantity": "the guest's mean stiffness against being moved alone, as a change in per cent from that of the atom that it replaces", "methods_and_checks": ["Each value is from VASP's force constants in that method, our T-matrix for one defect, and phono3py's Boltzmann equation, with our own sum over the three lowest branches. HSE06 and PBEsol take part of their force constants from r²SCAN, so the three aren't independent. Scattering by free carriers is left out, and for dopants that give them the measured added resistivity is typically four times r²SCAN's. For other impurities r²SCAN's is typically off by a factor of 1.6, either way. Both missed our pass mark of 1.5."], "members": [{"member": "4H-SiC", "note": "It's rough in every method, for a reason that its own record gives. It's at 2a (0, 0, 0.1874). In r²SCAN the guest has moved 1.0 Å off the site of the C that it replaces, so it isn't a plain substitution.", "r²SCAN": -76.0, "HSE06": -77.0, "PBEsol": -77.0}, {"member": "diamond", "note": "In r²SCAN the guest has moved 0.6 Å off the site of the C that it replaces, so it isn't a plain substitution.", "r²SCAN": -67.0, "HSE06": -68.0, "PBEsol": -69.0}], "agreement": {"margin": 2.0, "all methods": {"on_each_member's_sign": {"agree": 2, "disagree": 0}, "on_each_pair's_order": {"agree": 1, "disagree": 0}}, "HSE06 against r²SCAN": {"on_each_member's_sign": {"agree": 2, "disagree": 0}, "on_each_pair's_order": {"agree": 1, "disagree": 0}, "mean_difference": -1.0, "mean_absolute_difference_as_percent_of_the_mean_size": 1.4, "mean_absolute_difference_in_changes_between_members_as_percent_of_their_mean_size": 0.0}, "PBEsol against r²SCAN": {"on_each_member's_sign": {"agree": 2, "disagree": 0}, "on_each_pair's_order": {"agree": 1, "disagree": 0}, "mean_difference": -1.5, "mean_absolute_difference_as_percent_of_the_mean_size": 2.1, "mean_absolute_difference_in_changes_between_members_as_percent_of_their_mean_size": 11.1}}}]}